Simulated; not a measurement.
{"formula": "Mo2Ir2PtB5", "space_group": "Imm2", "property": "relaxed structure and formation energy", "method": {"name": "r²SCAN", "program": "dft", "known_error": "On alloys and other crystals with few anions or none in our tests, it missed measured formation enthalpies by 0.05 eV per atom and volumes by 1.5% on average. Its competing phases and elements may have used any of our builds. Put on one zero, their energies agreed within 0.13 meV per atom in nine of ten, but about one magnetic run in fifty ended in another state."}, "notes": ["A learned potential took the relaxation's first steps, and DFT finished it. No distortion of lower symmetry was looked for, except any that an order of spins or orbitals brings, so the crystal may be unstable against one.", "The values with spin–orbit coupling rest on a further run, with no atom moved. All the others leave it out.", "The hull is built from a list of measured and predicted phases of these elements, in the same method. Most of those were relaxed by a learned potential and then loosely by DFT, which in a few left the potential's cell as it was.", "In our tests the cohesive energies of 22 transition metals missed by 0.4 eV per atom on average, and a compound carries its elements' errors in proportion.", "The states at the Fermi level are averaged over about 0.1 eV.", "A label such as B1 counts that element's sites, in the structure's order.", "Our list of phases has no other structure of this formula, so none was compared."], "structure": {"cell": {"a": 2.888, "b": 15.761, "c": 4.717}, "sites": [["Mo", "4d", 0, 0.3465, 0], ["Ir", "4d", 0, 0.0951, 0.0032], ["Pt", "2a", 0, 0, 0.502], ["B", "2b", 0, 0.5, 0.6404], ["B", "4d", 0, 0.2204, 0.8022], ["B", "4d", 0, 0.2211, 0.2003]], "relaxed_in": "r²SCAN", "before_relaxation": {"source": "a calculated one, made by putting other elements into a structure from the Materials Project or the Crystallography Open Database and relaxing it with the learned potential PET-OMat", "space_group": "Imm2", "cell": {"a": 2.903, "b": 15.876, "c": 4.741}, "sites": [["Mo", "4d", 0, 0.3462, 0], ["Ir", "4d", 0, 0.0955, 0.002], ["Pt", "2a", 0, 0, 0.5014], ["B", "2b", 0, 0.5, 0.6421], ["B", "4d", 0, 0.2213, 0.8023], ["B", "4d", 0, 0.2215, 0.1983]]}}, "values": {"formation_energy_eV_per_atom": -0.377, "energy_above_hull_meV_per_atom": 17, "cohesive_energy_eV_per_atom": 6.59, "band_gap_eV": 0.0, "states_at_fermi_level_per_eV_per_atom": 0.41, "unenhanced_sommerfeld_coefficient_mJ_per_K2_per_mol_of_atoms": 0.96, "density_g_per_cm3": 12.77, "volume_Å3_per_atom": 10.74, "magnetic_order": "none", "formation_energy_with_spin_orbit_eV_per_atom": -0.37, "band_gap_with_spin_orbit_eV": 0.0, "states_at_fermi_level_with_spin_orbit_per_eV_per_atom": 0.39, "dimensions_of_bonding": 3, "is_polar": true, "nearest_neighbours_Å": {"B–B": 1.78, "Ir–B": 2.18, "Mo–B": 2.19, "Pt–B": 2.23}, "neighbours": {"Mo": "6 B (2 at 2.19, 2 at 2.28 and 2 at 2.29 Å), 2 Pt at 2.82 Å, 2 Mo at 2.89 Å and 4 Ir (2 at 2.90 and 2 at 2.93 Å) [1 more B at 2.96 Å]", "Ir": "4 B (2 at 2.18 and 2 at 2.19 Å), 2 Pt at 2.79 and 2.80 Å, 3 Ir (2 at 2.89 and 1 at 3.00 Å) and 4 Mo (2 at 2.90 and 2 at 2.93 Å)", "Pt": "2 B at 2.23 Å (81° apart), 4 Ir (2 at 2.79 and 2 at 2.80 Å), 4 Mo at 2.82 Å and 2 Pt at 2.89 Å", "B1": "4 Ir at 2.18 Å and 2 Pt at 2.23 Å", "B2": "3 B (2 at 1.78 and 1 at 1.88 Å), 1 Ir at 2.19 Å and 3 Mo (1 at 2.19 and 2 at 2.29 Å)", "B3": "3 B (2 at 1.78 and 1 at 1.88 Å), 3 Mo (1 at 2.19 and 2 at 2.28 Å) and 1 Ir at 2.19 Å"}, "lowest_mixture_of_other_formulas": [{"formula": "Mo2Ir3B5", "space_group": "Imm2", "share_of_atoms": 0.667, "formation_energy_eV_per_atom": -0.399, "structure_is_by_analogy": true}, {"formula": "MoB2", "space_group": "R-3m", "share_of_atoms": 0.15, "formation_energy_eV_per_atom": -0.449, "structure_is_from": "the Materials Project"}, {"formula": "Pt2B", "space_group": "Pnnm", "share_of_atoms": 0.15, "formation_energy_eV_per_atom": -0.285, "structure_is_by_analogy": true}, {"formula": "MoB", "space_group": "I4_1/amd", "share_of_atoms": 0.033, "formation_energy_eV_per_atom": -0.525, "structure_is_from": "the Materials Project"}], "energy_above_that_mixture_meV_per_atom": 17}, "notes_on_the_results": {"notes": ["The formation energy is relative to bcc Mo, fcc Ir, fcc Pt and α-rhombohedral B.", "No lower state came from starting with parallel or opposed spins."]}, "run_times": {"relaxation_and_ground_state": ["r²SCAN single point, 8 runs (10 atoms): from 10 s (336 k-points, light settings) to 40 s (336 k-points, spin-polarised, light settings) on 4 vCPUs, summing to 2.5 min.", "r²SCAN single point, 3 runs (20 atoms, spin-polarised, light settings): from 22 s (168 k-points) to 34 s (240 k-points) on 16 vCPUs, summing to 81 s.", "r²SCAN single point (20 atoms, 240 k-points, spin-polarised, light settings): 4 s on one H100 GPU.", "r²SCAN relaxation (10 atoms, 400 k-points, 6 steps): 18 s on 4 vCPUs (Intel Xeon 6975P-C).", "r²SCAN single point with band energies (10 atoms, 405 k-points, bands at 340 k-points): 15 s on 16 vCPUs (AMD EPYC).", "r²SCAN single point with density of states (10 atoms, 200 k-points, 1,600-point k-mesh for the density of states): 31 s on 16 vCPUs (Intel Xeon).", "r²SCAN+SOC single point with density of states (10 atoms, 200 k-points, 1,600-point k-mesh for the density of states): 32 s on 16 vCPUs (AMD EPYC).", "Together these used 54 vCPU-minutes and 4 s of an H100."]}}